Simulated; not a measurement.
{"formula": "SrHI", "space_group": "P4/nmm", "property": "band gap", "method": {"name": "HSE06, without phonons or spin–orbit coupling, but for the values that name the coupling", "program": "dft", "known_error": "In our tests on ten ionic halides to which it gave 4 to 6 eV, HSE06 was 1.1 to 2.6 eV narrower than the measured band gap."}, "notes": ["The change that spin–orbit coupling makes to the gap is from HSE06 made self-consistent with it."], "values": {"band_gap_eV": 4.09, "gap_type": "indirect", "valence_top_at": "Z", "conduction_bottom_at": "M", "least_direct_gap_eV": 4.2, "least_direct_gap_at": "Z", "band_gap_with_spin_orbit_eV": 3.93, "least_direct_gap_with_spin_orbit_eV": 4.04}, "structure": {"origin_choice": 2, "cell": {"a": 4.303, "c": 8.381}, "sites": [["Sr", "2c", 0.25, 0.25, 0.1551], ["H", "2a", 0.75, 0.25, 0], ["I", "2c", 0.25, 0.25, 0.6678]], "relaxed_in": "r²SCAN+rVV10", "starting_structure": "a calculated one from the Materials Project"}, "ground_state": {"method": "r²SCAN+rVV10", "program": "dft", "energy_above_hull_meV_per_atom": 0, "band_gap_eV": 3.65, "band_gap_with_spin_orbit_eV": 3.51, "magnetic_order": "none"}, "run_times": {"this_property": ["HSE06 single point with band energies (6 atoms, 75 k-points, bands at 3 k-points): 11 s on 16 vCPUs (AMD EPYC).", "HSE06 single point (6 atoms, 32 k-points): 5 s on 16 vCPUs (AMD EPYC).", "HSE06+SOC single point (6 atoms, 32 k-points): 24 s on 16 vCPUs (AMD EPYC).", "Together these used 11 vCPU-minutes."]}}